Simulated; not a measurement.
{"formula": "BiNb6S8", "space_group": "P-3", "property": "relaxed structure and formation energy", "method": {"name": "r²SCAN", "program": "our DFT code", "known_error": "On compounds other than oxides and halides in our tests, it missed measured formation enthalpies by 0.06 eV per atom and volumes by 1.6% on average. Its competing phases and elements may have used any of our builds. Put on one zero, their energies agreed within 0.13 meV per atom in nine of ten, but about one magnetic run in fifty ended in another state."}, "notes": ["A learned potential took the relaxation's first steps, and DFT finished it. No distortion of lower symmetry was looked for, except any that an order of spins or orbitals brings, so the crystal may be unstable against one.", "The values with spin–orbit coupling rest on a further run, with no atom moved and the spins started along c. All the others leave it out. In our tests on six compounds, our DFT code and VASP differed by 0.01 eV per atom on average in the coupling's effect on the formation energy.", "The hull is built from a list of measured and predicted phases of these elements, in the same method. Most of those were relaxed by a learned potential and then loosely by DFT, which in a few left the potential's cell as it was.", "In our tests the cohesive energies of 22 transition metals missed by 0.4 eV per atom on average, and a compound carries its elements' errors in proportion.", "Without spin–orbit coupling, which lowers free atoms of Tl, Pb, Bi and Po, the cohesive energy is too high.", "The states at the Fermi level are averaged over about 0.1 eV.", "A label such as S1 counts that element's sites, in the structure's order.", "Our list of phases has no other structure of this formula, so none was compared.", "The relaxed crystal is itself among the listed phases, one from the Materials Project."], "caution": "Some of these results are doubtful; see the notes after them.", "values": {"formation_energy_eV_per_atom": -1.132, "energy_above_hull_meV_per_atom": 84, "cohesive_energy_eV_per_atom": 5.43, "band_gap_eV": 0.0, "states_at_fermi_level_per_eV_per_atom": 0.33, "unenhanced_sommerfeld_coefficient_mJ_per_K2_per_mol_of_atoms": 0.77, "density_g_per_cm3": 6.21, "volume_Å3_per_atom": 18.23, "magnetic_order": "antiferromagnetic", "kind_of_order_is_decided_in_this_method": false, "net_moment_μB_per_formula_unit": 0.0, "formation_energy_with_spin_orbit_eV_per_atom": -1.164, "band_gap_with_spin_orbit_eV": 0.0, "states_at_fermi_level_with_spin_orbit_per_eV_per_atom": 0.2, "dimensions_of_bonding": 3, "is_polar": false, "nearest_neighbours_Å": {"Nb–S": 2.46, "Bi–S": 3.2}, "neighbours": {"Bi": "6 S at 3.20 Å and 2 Bi at 3.36 Å", "Nb": "6 S at 2.46 to 2.69 Å and 6 Nb (2 at 2.84 to 2.85 and 4 at 3.36 to 3.43 Å) [NbS₆ octahedron, angles 80 to 110°]", "S1": "6 Nb at 2.60 Å", "S2": "4 Nb (2 at 2.46, 1 at 2.51 and 1 at 2.69 Å) and 1 Bi at 3.20 Å"}, "lowest_mixture_of_other_formulas": [{"formula": "Nb3S4", "space_group": "P6_3/m", "share_of_atoms": 0.933, "formation_energy_eV_per_atom": -1.303, "structure_is_from": "the Materials Project"}, {"formula": "Bi", "share_of_atoms": 0.067}], "energy_above_that_mixture_meV_per_atom": 84}, "structure": {"cell": {"a": 9.692, "c": 3.362}, "sites": [["Bi", "1a", 0, 0, 0], ["Nb", "6g", 0.1109, 0.4864, 0.2493], ["S", "2d", "1/3", "2/3", 0.7495], ["S", "6g", 0.056, 0.7132, 0.2499]], "relaxed_in": "r²SCAN", "before_relaxation": {"source": "a calculated one from the Materials Project", "space_group": "P-3", "cell": {"a": 9.702, "c": 3.38}, "sites": [["Bi", "1a", 0, 0, 0], ["Nb", "6g", 0.1156, 0.4877, 0.2494], ["S", "2d", "1/3", "2/3", 0.7498], ["S", "6g", 0.0532, 0.7127, 0.2503]]}}, "notes_on_the_results": {"notes": ["Through its 6 S, Bi shares edges with 6 Nb, and corners with 12 Nb. Through its 6 S, Nb shares faces with 2 Nb, edges with 1 Bi and 4 Nb, and corners with 2 Bi and 8 Nb (Nb–S–Nb 127 to 135°).", "The formation energy is relative to rhombohedral Bi, bcc Nb and orthorhombic S₈.", "The magnetic order is undecided, since the lowest states are too close to rank with confidence. Only some starts reach its moments, and DFT often gives such a metal moments that the real one lacks, so this one's may not be real.", "The moments vanish in a run with spin–orbit coupling, so the magnetic order that is given may exist only without it."]}, "run_times": {"relaxation_and_ground_state": ["The learned potential PET-MAD, first guess at the structure, which DFT may not use (15 atoms): 14 s on 4 vCPUs (AMD EPYC).", "Our DFT code, r²SCAN single point, 4 runs (15 atoms): from 9 s (144 k-points, light settings) to 18 s (45 k-points, spin-polarised) on 4 vCPUs (AMD EPYC), summing to 50 s.", "Our DFT code, r²SCAN single point, 7 runs (spin-polarised, light settings): from 8 s (15 atoms, 144 k-points) to 2.4 min (60 atoms, 48 k-points) on 16 vCPUs (AMD EPYC), summing to 4.5 min.", "Our DFT code, r²SCAN relaxation, 5 runs: from 17 s (15 atoms, 375 k-points, 5 steps) to 53 s (30 atoms, 162 k-points, spin-polarised, 4 steps) on 16 vCPUs (AMD EPYC), summing to 2.5 min.", "Our DFT code, r²SCAN single point with band energies (30 atoms, 162 k-points, bands at 74 k-points, spin-polarised): 62 s on 16 vCPUs (AMD EPYC).", "Our DFT code, r²SCAN single point with density of states, 2 runs (30 atoms, 36 k-points, 288-point k-mesh for the density of states, spin-polarised): 27 to 31 s each on 16 vCPUs (AMD EPYC).", "Our DFT code, r²SCAN+SOC single point with density of states, 2 runs (30 atoms, 36 k-points, 288-point k-mesh for the density of states): 1.7 to 1.9 min each on 16 vCPUs (AMD EPYC).", "Together these used 3.4 vCPU-hours."]}}